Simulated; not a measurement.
{"formula": "ScAgAu2Al2", "space_group": "P-3m1", "property": "plasma frequency and Fermi velocity", "method": {"name": "r²SCAN", "program": "The DFT code and BoltzTraP2 26.3.1", "known_error": "In our tests on 28 metals, its plasma frequencies missed the measured ones by 13% in the median and were mostly too high, most of all in the magnets Fe and FeSn, at 1.7 and 2.6 times the measured."}, "notes": ["BoltzTraP2 interpolated the bands from 231 irreducible k-points. The sums over the Fermi surface are at 300 K, without spin–orbit coupling. The plasma frequency is Drude's, unscreened. All electrons are taken to have one mean free path λ, which isn't calculated. Correlations that make electrons heavier are left out."], "values": {"plasma_frequency_eV": 5.44, "rms_fermi_velocity_1e5_m_per_s": 6.81, "resistivity_times_mean_free_path_1e-16_ohm_m2": 11.9, "lowest_plasma_frequency_eV": 5.36, "highest_plasma_frequency_eV": 5.6, "resistivity_times_mean_free_path_along_best_axis_1e-16_ohm_m2": 11.8, "resistivity_times_mean_free_path_along_worst_axis_1e-16_ohm_m2": 12.0}, "structure": {"cell": {"a": 4.446, "c": 6.085}, "sites": [["Sc", "1a", 0, 0, 0], ["Ag", "1b", 0, 0, 0.5], ["Au", "2d", "1/3", "2/3", 0.2422], ["Al", "2d", "1/3", "2/3", 0.7061]], "relaxed_in": "r²SCAN", "starting_structure": "a calculated one from the Alexandria database"}, "ground_state": {"method": "r²SCAN", "program": "dft", "energy_above_hull_meV_per_atom": 39, "magnetic_order": "none"}, "notes_on_the_results": {"notes": ["The plasma frequency is 5.36 eV in the ab plane and 5.60 along c, with a root mean square of 5.44. On their own k-mesh, these sums have 0.42 states per eV and atom at the Fermi level.", "The resistivity times λ is 12.0 × 10⁻¹⁶ Ω m² in the ab plane and 11.8 along c, with a harmonic mean of 11.9."]}, "run_times": {"this_property": ["r²SCAN single point with band energies, 2 runs (6 atoms, 525 k-points): 11 s (bands at 231 k-points) and 12 s (bands at 98 k-points) on 4 vCPUs (AMD EPYC).", "r²SCAN single point with band energies (6 atoms, 525 k-points, bands at 320 k-points): 8 s on 16 vCPUs (AMD EPYC).", "BoltzTraP2, band interpolation and Boltzmann transport, 2 runs (6 atoms, 6 bands): 11 s (98 irreducible k-points) and 13 s (231 irreducible k-points) on 4 vCPUs (AMD EPYC).", "Together these used 5.3 vCPU-minutes."]}}